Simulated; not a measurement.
{"formula": "BaCoSn3", "space_group": "I4mm", "property": "Mössbauer parameters", "of": {"nucleus": "119Sn"}, "method": {"name": "r²SCAN", "program": "dft", "known_error": "In our tests its isomer shifts missed 27 measured ones by 0.12 mm/s on average, and its splittings were typically a quarter off, and too large for tin(II)."}, "notes": ["The parameters are for atoms at rest. Velocities are for the γ ray of 23.87 keV. The splitting has the sign of eQVzz, for the excited level's tabulated quadrupole moment Q of −132 mb (Stone, IAEA, INDC(NDS)-0833, 2021). A site's number counts its element's sites in the structure's order.", "The hyperfine field rests on the calculated magnetic order, leaves out its orbital and dipolar parts, and isn't given as a value. At Sb in Pd₂MnSb it was 15% too large (Phys. Rev. C 13, OSTI 7362589).", "The isomer shift is against CaSnO₃ or SnO₂, from the density at the nucleus by a straight line that is fitted to the measured shifts of 27 sites. How well it ranks similar crystals hasn't been tested.", "Spin–orbit coupling is left out, which can move the gradients at and beside Sn. In our tests it moved some heavy elements' by next to nothing, and Bi's in Bi₂Se₃ by over half.", "The gradients are those of the magnetic state, whose order, uneven filling of the orbitals or slight distortion can give a site a gradient or an asymmetry that the structure's symmetry forbids.", "The remaining notes are on the crystal's structure and ground state.", "r²SCAN puts the magnetic metals Cr, Fe and Co too low in energy beside many of their compounds, so one that has been made can seem unstable, most of all where that element is among its competing phases. r²SCAN puts grey tin, the reference for Sn, about 0.1 eV per atom too far below white tin, the metal (against the real difference in Mehl et al., arXiv:2010.07168). So a metal's formation energy can be about 0.1 eV too high for each Sn atom, as our fit to measured intermetallics also finds, with a wide scatter. That changes its energy above the hull only where elemental Sn is a competing phase."], "caution": "The crystal's structure or ground state is in some doubt; see the notes after the results.", "structure": {"cell": {"a": 4.813, "c": 10.979}, "sites": [["Ba", "2a", 0, 0, 0], ["Co", "2a", 0, 0, 0.3383], ["Sn", "2a", 0, 0, 0.5657], ["Sn", "4b", 0, 0.5, 0.2518]], "relaxed_in": "r²SCAN", "starting_structure": "a calculated one from the Alexandria database"}, "values": {"sites": {"Sn1": {"isomer_shift_mm_per_s": 2.26, "quadrupole_splitting_mm_per_s": 0.92, "Vzz_1e21_V_per_m2": -11.1, "asymmetry": 0.01, "Vzz_axis": "along c (towards a neighbouring Co)", "contact_hyperfine_field_T": null}, "Sn2": {"isomer_shift_mm_per_s": 2.15, "quadrupole_splitting_mm_per_s": -2.11, "Vzz_1e21_V_per_m2": 25.0, "asymmetry": 0.33, "Vzz_axis": "at right angles to c", "contact_hyperfine_field_T": null}}, "mean_isomer_shift_mm_per_s": 2.19}, "ground_state": {"method": "r²SCAN", "program": "dft", "energy_above_hull_meV_per_atom": 85, "magnetic_order": "antiferromagnetic"}, "notes_on_the_results": {"notes": ["At Sn1 the calculation gives a contact hyperfine field of size 1.3 T.", "At Sn2 the calculation gives a contact hyperfine field of zero.", "By Löwdin's projections, Sn1's valence shell holds 1.44 s and 2.63 p electrons, of which the p orbital along the axis of Vzz holds 0.93 electrons, and the two across it 0.85 each on average; Sn2's valence shell holds 1.46 s and 2.63 p electrons, of which the p orbital along the axis of Vzz holds 0.70 electrons, and the two across it 0.96 each on average. These counts move charge from anions to cations, so they compare only between sites with like neighbours, and to about 0.03 electron. In our tests such counts followed large changes of a gradient, but not always those of about 10%. In a few test crystals an s electron was worth about +3.6 mm/s of shift, and a p electron −0.4.", "The remaining notes are on the crystal's structure and ground state.", "Only some starts reach its moments, and DFT often gives such a metal moments that the real one lacks, so this one's may not be real."]}, "run_times": {"this_property": ["r²SCAN single point with electric field gradients, 2 runs (10 atoms, spin-polarised): 97 s (720 k-points) and 2.4 min (1,536 k-points) on 16 vCPUs (AMD EPYC).", "r²SCAN single point (10 atoms, 432 k-points, spin-polarised): 57 s on 16 vCPUs (AMD EPYC).", "Together these used 80 vCPU-minutes."]}}